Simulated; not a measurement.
{"formula": "ScWN3", "space_group": "P2_1/m", "property": "point defect", "of": {"defect": "interstitial N"}, "method": {"name": "r²SCAN supercell at one k-point, searched from several starting structures in PBEsol, relaxed in VASP, given its energies by single points in our DFT code, corrected for its size, and set against HSE06's band edges", "program": "VASP 6.6.1 for the supercells' structures, with our DFT code for their energies, our DFT code for the band edges and the permittivity, and pydefect 0.10.1 for the correction", "known_error": "This sort of defect wasn't checked systematically, but donors' levels deeper than 0.1 eV were 0.4 eV from measured ones on average, and anion vacancies' 0.6 eV; formation energies were 0.5 eV off for Schottky and Frenkel pairs, nearly all in halides, and a like calculation of neutral oxygen vacancies was 0.8 eV off. All those tests but the oxygen vacancies' had VASP's energies for the supercells, and not our DFT code's. The cells weren't relaxed again in our DFT code, which would usually change the energies only slightly. A capture's relaxation and emission peak are more sensitive to that."}, "notes": ["Charges from +3 to −3 were calculated, in a supercell of 80 atoms whose images lie 10.6 Å apart. There, at one mean-value k-point, away from Γ, VASP relaxed 25 defect structures with PBEsol, and then, with r²SCAN, the best at each charge that the defect held. A relaxation stops, often at its first step in the second functional, once it is predicted to gain under 4 meV more in the first or 8 meV in the second, and that gain is counted. One that runs out of steps may have up to 50 meV left. The size correction (after Kumagai and Oba) uses a static permittivity of 14 to 24 by axis.", "The remaining notes are on the crystal's structure and ground state.", "The gap in r²SCAN is typically 20 to 30% too narrow, by our tests."], "caution": "Some of these results are doubtful; see the notes after them.", "values": {"host_band_gap_eV": 2.58, "stable_charges": [3, 1, 0, -1, -3], "further_charges_may_be_stable": true, "transition_levels": [{"charges": "+3/+1", "above_valence_band_eV": 1.09, "below_conduction_band_eV": 1.49}, {"charges": "+1/0", "above_valence_band_eV": 1.56, "below_conduction_band_eV": 1.03}, {"charges": "0/-1", "above_valence_band_eV": 2.25, "below_conduction_band_eV": 0.33}, {"charges": "-1/-3", "above_valence_band_eV": 2.46, "below_conduction_band_eV": 0.13}], "formation_energy_with_fermi_level_at_valence_band_top_eV": {"+3": -1.45, "+2": -0.23, "+1": 0.73, "0": 2.29, "-1": 4.54, "-2": 7.67, "-3": 9.46}, "formation_energy_with_fermi_level_in_mid_gap_eV": 2.03, "growth_for_these_energies": {"chemical_potentials_from_elements_at_0_K_eV": {"N": 0.0}}, "unpaired_electrons": {"+3": 0, "+1": 0, "0": 1, "-1": 0, "-3": 0}, "capture_of_a_carrier": {"charge_before": 3, "captures": "electron", "zero_phonon_line_eV": 1.37, "relaxation_energy_eV": null, "mean_phonon_energy_meV": null, "huang_rhys_factor": null, "classical_barrier_to_nonradiative_capture_eV": null, "emission_peak_if_radiative_eV": null, "emission_width_at_300_K_eV": null}}, "structure": {"cell": {"a": 5.319, "b": 3.466, "c": 7.907, "beta": 107.91}, "sites": [["Sc", "2e", 0.0291, 0.25, 0.3276], ["W", "2e", 0.4823, 0.25, 0.8165], ["N", "2e", 0.2062, 0.25, 0.606], ["N", "2e", 0.6291, 0.25, 0.1129], ["N", "2e", 0.783, 0.25, 0.759]], "relaxed_in": "r²SCAN", "starting_structure": "a calculated one from the Open Quantum Materials Database"}, "ground_state": {"method": "r²SCAN", "program": "our DFT code", "energy_above_hull_meV_per_atom": 4, "magnetic_order": "none"}, "notes_on_the_results": {"notes": ["Aligned by the mean electrostatic potential, HSE06's valence-band top lies 0.43 eV below r²SCAN's, and its conduction-band bottom 0.34 eV above r²SCAN's, whose gap is 1.81 eV with the supercell's settings. These values leave out spin–orbit coupling, which hardly changes the ground state's gap. Unless it is said below, a deep level stays put while those edges move, so its depth changes by that edge's shift.", "The formation energies and levels are from single points in our DFT code with r²SCAN, at the same k-point, on the structures that VASP relaxed: the perfect cell's and the defect's at charges of +3, +2, +1, 0, −1, −2 and −3. The elements' energies are our DFT code's too, as the chemical potentials are. The structures, the spins, the orbitals that decide which states count and the relaxation that follows a capture are VASP's. So are r²SCAN's own gap and band edges above.", "The level (+3/+1) takes more than one electron at once (negative U), and there the charge +2 lies 0.13 eV higher. The level (−1/−3) takes more than one electron at once (negative U), and there the charge −2 lies 0.67 eV higher.", "At a charge of −3, it has 2 W at 2.00 Å, 1 Sc at 2.06 Å and 2 N at 2.42 Å. At a charge of −1, it has 1 N at 1.41 Å. At a charge of 0, with one unpaired electron and 74% of the atoms' spin on two N, it has 1 N at 1.36 Å, and one N atom has moved 0.8 Å away from it. At a charge of +1, it has 1 N at 1.23 Å. At a charge of +3, it has 1 N at 1.14 Å.", "By these energies the crystal can't form from N₂ at 1000 K and 1 bar (−1.03 eV for N), so, of the growths that its competing phases allow, the one that needs the least of that gas is taken, whether or not it is the best. These energies put the crystal 3 meV per atom above its competing phases of other formulas, which is within the functional's error, so it is taken as level with them, which narrows the chemical potentials' range or fixes them.", "At a charge of +3 the defect can capture an electron from the conduction-band bottom, which frees 1.37 eV. The energy that the atoms then give to phonons is uncertain, since before they move the captured carrier may lie partly in a band, so it isn't given, and nor is what follows from it. Any error in HSE06's gap passes into these energies. This capture is at the level (+3/+2), 1.22 eV above the valence-band top and 1.37 eV below the conduction-band bottom. That isn't among the levels above, since the state at a charge of +2 misses being stable by 0.13 eV where it comes nearest. In that state, with one unpaired electron and 48% of the atoms' spin on one N, it has 1 N at 1.20 Å.", "That near the conduction-band bottom, and at so high a charge, (−1/−3) may not lie in the gap at all, given the error of the correction for the cell's size. The search stops at a charge of +3, though the defect has more electrons to lose. So a level may be missing, and the formation energy too high where the Fermi level is low.", "With the Fermi level less than 0.48 eV above the valence-band top its energy is below zero, so it would form until it had pushed the Fermi level back.", "The level (0/−1) lies inside r²SCAN's own conduction band, and would leave the gap if it moved with that edge to HSE06's. The level (−1/−3) lies inside r²SCAN's own conduction band, and would leave the gap if it moved with that edge to HSE06's. Each charge's spin was chosen at a k-point that splits degenerate levels, and in PBEsol unless another came close there, so a higher one may be the true one. Only its likeliest places were calculated, so a lower one may have been missed. Only the nearest neighbours are listed, so longer bonds may be left out. HSE06 often makes so wide a gap too narrow, by a few tenths of an eV or, in the widest, by over 2 eV, so levels may lie further from one edge or both than is given, and one just inside the true gap may be missed. The edges' error also passes into the formation energies of charged states, and of those with a shallow or localised carrier."]}, "run_times": {"this_property": ["Our DFT code, r²SCAN single point (10 atoms, 72 k-points): 7 s on 4 vCPUs (AMD EPYC).", "Our DFT code, HSE06 single point with band energies (10 atoms, 72 k-points, bands at 4 k-points): 72 s on 16 vCPUs (AMD EPYC).", "Our DFT code, r²SCAN single point with band energies (10 atoms, 150 k-points, bands at 4 k-points): 8 s on 4 vCPUs (AMD EPYC).", "Our DFT code, r²SCAN DFPT Γ-point phonons, permittivity and Born charges with their ground state (10 atoms, 120 k-points, further k-points of its own for the field's response): 31 s on 16 vCPUs (AMD EPYC).", "pydefect, finite-size charge corrections, 31 runs: 2 to 4 s each on 4 vCPUs, summing to 71 s.", "Our DFT code, r²SCAN single point, 8 runs (1 k-point): from 29 s (81 atoms, charged cell) to 2.4 min (81 atoms, spin-polarised) on 4 vCPUs (Intel Xeon), summing to 7.6 min.", "Its runs, timed or not, include those on the perfect crystal, and any on an element, but not those behind its hull of competing phases."]}}